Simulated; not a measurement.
{"formula": "C16H19N2Sb", "space_group": "P-1", "property": "electric field gradients and quadrupole couplings", "method": {"name": "r²SCAN+rVV10", "program": "dft", "known_error": "In our tests on 74 crystals, 83 quadrupole couplings of various elements lay typically 10% from the measured ones, and within 25% four times in five, though small ones can be far off."}, "notes": ["The gradients are for atoms at rest. Vzz is the tensor's principal value of largest size. A coupling is the size of eQVzz/h, for the isotope's tabulated quadrupole moment Q (Stone, IAEA, INDC(NDS)-0833, 2021). A site's number counts its element's sites in the structure's order.", "Spin–orbit coupling is left out, which can move the gradients at and beside Sb. In our tests it moved some heavy elements' by next to nothing, and Bi's in Bi₂Se₃ by over half.", "Our tests had no ²H, and no ¹⁴N in a molecule. Where water or a CH₃, NH₃ or NH₄ group turns, a measured coupling is an average, and can be far smaller.", "The remaining notes are on the crystal's structure and ground state.", "In a crystal of molecules, the gap in r²SCAN+rVV10 was typically 35 to 45% narrower than by G₀W₀ in our tests."], "caution": "Some of these results are doubtful; see the notes after them.", "structure": {"cell": {"a": 7.868, "b": 9.682, "c": 10.791, "alpha": 101.34, "beta": 110.46, "gamma": 107.15}, "sites": [["N", "2i", 0.065, 0.0796, 0.1293], ["N", "2i", 0.0566, 0.2721, 0.9551], ["H", "2i", 0.0741, 0.8633, 0.4899], ["H", "2i", 0.0993, 0.6504, 0.6654], ["H", "2i", 0.1777, 0.3131, 0.048], ["H", "2i", 0.1807, 0.6004, 0.4381], ["H", "2i", 0.2124, 0.9171, 0.3232], ["H", "2i", 0.2325, 0.1105, 0.838], ["H", "2i", 0.2636, 0.3278, 0.6685], ["H", "2i", 0.3075, 0.5585, 0.162], ["H", "2i", 0.3029, 0.0526, 0.7033], ["H", "2i", 0.3187, 0.9616, 0.8311], ["H", "2i", 0.3471, 0.8392, 0.4364], ["H", "2i", 0.358, 0.7241, 0.9094], ["H", "2i", 0.3614, 0.8303, 0.2769], ["H", "2i", 0.4076, 0.2888, 0.2052], ["H", "2i", 0.4109, 0.6056, 0.6209], ["H", "2i", 0.4554, 0.4897, 0.0979], ["H", "2i", 0.4804, 0.6804, 0.1204], ["H", "2i", 0.5142, 0.3917, 0.5752], ["H", "2i", 0.4679, 0.8022, 0.6937], ["C", "2i", 0.0339, 0.1687, 0.4692], ["C", "2i", 0.0223, 0.8984, 0.673], ["C", "2i", 0.0584, 0.3723, 0.88], ["C", "2i", 0.07, 0.5666, 0.3314], ["C", "2i", 0.0882, 0.5746, 0.7263], ["C", "2i", 0.0882, 0.669, 0.2578], ["C", "2i", 0.1171, 0.1425, 0.2725], ["C", "2i", 0.2248, 0.2743, 0.5588], ["C", "2i", 0.2182, 0.5175, 0.9408], ["C", "2i", 0.231, 0.6151, 0.8624], ["C", "2i", 0.23, 0.0119, 0.7663], ["C", "2i", 0.2601, 0.8214, 0.3263], ["C", "2i", 0.3134, 0.2455, 0.3642], ["C", "2i", 0.3637, 0.3104, 0.5061], ["C", "2i", 0.3728, 0.5637, 0.0875], ["C", "2i", 0.468, 0.2842, 0.3113], ["Sb", "2i", 0.1484, 0.916, 0.0423]], "relaxed_in": "r²SCAN+rVV10", "starting_structure": "a measured one from the Crystallography Open Database"}, "values": {"sites": {"N1": {"Vzz_1e21_V_per_m2": -9.19, "asymmetry": 0.1, "isotope": "14N", "quadrupole_coupling_size_MHz": 4.54, "highest_NQR_line_MHz": 3.52}, "N2": {"Vzz_1e21_V_per_m2": -7.18, "asymmetry": 0.39, "isotope": "14N", "quadrupole_coupling_size_MHz": 3.55, "highest_NQR_line_MHz": 3.0}, "H1": {"Vzz_1e21_V_per_m2": 2.91, "asymmetry": 0.07, "isotope": "2H", "quadrupole_coupling_size_MHz": 0.201, "highest_NQR_line_MHz": 0.155}, "H2": {"Vzz_1e21_V_per_m2": 2.91, "asymmetry": 0.08, "isotope": "2H", "quadrupole_coupling_size_MHz": 0.201, "highest_NQR_line_MHz": 0.155}, "H3": {"Vzz_1e21_V_per_m2": 3.72, "asymmetry": 0.17, "isotope": "2H", "quadrupole_coupling_size_MHz": 0.257, "highest_NQR_line_MHz": 0.204}, "H4": {"Vzz_1e21_V_per_m2": 2.91, "asymmetry": 0.07, "isotope": "2H", "quadrupole_coupling_size_MHz": 0.201, "highest_NQR_line_MHz": 0.155}, "H5": {"Vzz_1e21_V_per_m2": 2.66, "asymmetry": 0.01, "isotope": "2H", "quadrupole_coupling_size_MHz": 0.184, "highest_NQR_line_MHz": 0.138}, "H6": {"Vzz_1e21_V_per_m2": 2.73, "asymmetry": 0.02, "isotope": "2H", "quadrupole_coupling_size_MHz": 0.189, "highest_NQR_line_MHz": 0.142}, "H7": {"Vzz_1e21_V_per_m2": 2.89, "asymmetry": 0.06, "isotope": "2H", "quadrupole_coupling_size_MHz": 0.2, "highest_NQR_line_MHz": 0.153}, "H8": {"Vzz_1e21_V_per_m2": 2.7, "asymmetry": 0.02, "isotope": "2H", "quadrupole_coupling_size_MHz": 0.186, "highest_NQR_line_MHz": 0.141}, "H9": {"Vzz_1e21_V_per_m2": 2.79, "asymmetry": 0.04, "isotope": "2H", "quadrupole_coupling_size_MHz": 0.193, "highest_NQR_line_MHz": 0.147}, "H10": {"Vzz_1e21_V_per_m2": 2.75, "asymmetry": 0.01, "isotope": "2H", "quadrupole_coupling_size_MHz": 0.19, "highest_NQR_line_MHz": 0.143}, "H11": {"Vzz_1e21_V_per_m2": 2.8, "asymmetry": 0.03, "isotope": "2H", "quadrupole_coupling_size_MHz": 0.193, "highest_NQR_line_MHz": 0.147}, "H12": {"Vzz_1e21_V_per_m2": 2.88, "asymmetry": 0.07, "isotope": "2H", "quadrupole_coupling_size_MHz": 0.199, "highest_NQR_line_MHz": 0.152}, "H13": {"Vzz_1e21_V_per_m2": 2.76, "asymmetry": 0.01, "isotope": "2H", "quadrupole_coupling_size_MHz": 0.191, "highest_NQR_line_MHz": 0.143}, "H14": {"Vzz_1e21_V_per_m2": 2.87, "asymmetry": 0.02, "isotope": "2H", "quadrupole_coupling_size_MHz": 0.198, "highest_NQR_line_MHz": 0.15}, "H15": {"Vzz_1e21_V_per_m2": 2.79, "asymmetry": 0.02, "isotope": "2H", "quadrupole_coupling_size_MHz": 0.193, "highest_NQR_line_MHz": 0.145}, "H16": {"Vzz_1e21_V_per_m2": 2.71, "asymmetry": 0.02, "isotope": "2H", "quadrupole_coupling_size_MHz": 0.187, "highest_NQR_line_MHz": 0.141}, "H17": {"Vzz_1e21_V_per_m2": 2.82, "asymmetry": 0.03, "isotope": "2H", "quadrupole_coupling_size_MHz": 0.195, "highest_NQR_line_MHz": 0.148}, "H18": {"Vzz_1e21_V_per_m2": 2.85, "asymmetry": 0.07, "isotope": "2H", "quadrupole_coupling_size_MHz": 0.197, "highest_NQR_line_MHz": 0.151}, "H19": {"Vzz_1e21_V_per_m2": 2.74, "asymmetry": 0.02, "isotope": "2H", "quadrupole_coupling_size_MHz": 0.19, "highest_NQR_line_MHz": 0.143}, "C1": {"Vzz_1e21_V_per_m2": 2.63, "asymmetry": 0.24}, "C2": {"Vzz_1e21_V_per_m2": 2.32, "asymmetry": 0.51}, "C3": {"Vzz_1e21_V_per_m2": -2.55, "asymmetry": 0.47}, "C4": {"Vzz_1e21_V_per_m2": 2.62, "asymmetry": 0.29}, "C5": {"Vzz_1e21_V_per_m2": 2.41, "asymmetry": 0.11}, "C6": {"Vzz_1e21_V_per_m2": 1.72, "asymmetry": 0.72}, "C7": {"Vzz_1e21_V_per_m2": -2.38, "asymmetry": 0.22}, "C8": {"Vzz_1e21_V_per_m2": 2.76, "asymmetry": 0.17}, "C9": {"Vzz_1e21_V_per_m2": 1.81, "asymmetry": 0.56}, "C10": {"Vzz_1e21_V_per_m2": 2.42, "asymmetry": 0.46}, "C11": {"Vzz_1e21_V_per_m2": -0.55, "asymmetry": 0.78}, "C12": {"Vzz_1e21_V_per_m2": 0.4, "asymmetry": 0.8}, "C13": {"Vzz_1e21_V_per_m2": 2.37, "asymmetry": 0.45}, "C14": {"Vzz_1e21_V_per_m2": 2.58, "asymmetry": 0.26}, "C15": {"Vzz_1e21_V_per_m2": 0.5, "asymmetry": 0.47}, "C16": {"Vzz_1e21_V_per_m2": -0.6, "asymmetry": 0.62}, "Sb": {"Vzz_1e21_V_per_m2": -39.5, "asymmetry": 0.23, "Vzz_axis": "at 44° to its shortest bond (to N)", "isotope": "121Sb", "quadrupole_coupling_size_MHz": 519, "highest_NQR_line_MHz": 154}}}, "ground_state": {"method": "r²SCAN+rVV10", "program": "dft", "energy_above_hull_meV_per_atom": 140, "magnetic_order": "none"}, "notes_on_the_results": {"notes": ["By Löwdin's projections, Sb's p orbital along the axis of Vzz holds 1.01 electrons, and the two across it 0.60 each on average. These counts move charge from anions to cations, so they compare only between sites with like neighbours, and to about 0.03 electron. In our tests such counts followed large changes of a gradient, but not always those of about 10%.", "Where the asymmetry is near 1, Vzz's sign and axis say little.", "The remaining notes are on the crystal's structure and ground state.", "Its volume ends 6% smaller than in the measured structure from which it began. The calculation leaves out thermal and zero-point expansion."]}, "run_times": {"this_property": ["r²SCAN+rVV10 single point with electric field gradients (76 atoms, 60 k-points): 45 s on 16 vCPUs (Intel Xeon).", "r²SCAN+rVV10 single point (76 atoms, 60 k-points): 35 s on 16 vCPUs (AMD EPYC).", "Together these used 21 vCPU-minutes."]}}